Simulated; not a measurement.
{"formula": "Ag3CrF6", "space_group": "R-3c", "property": "magnetocrystalline anisotropy and orbital moments", "method": {"name": "r²SCAN with spin–orbit coupling, in the projected form, by second variation, without the spins' canting", "program": "dft", "known_error": "On insulators with first-row d³ or high-spin d⁵ ions in our tests, it missed the measured anisotropy by up to 0.35 meV per magnetic atom. On eight of those in the DFT code, second variation missed by up to 0.13 meV, which was half of that crystal's measured value, and gave the wrong sign for one with a tiny anisotropy. r²SCAN has no unique form for spins that can tilt. On 60 random magnets with small cells, in the DFT code but with older PAW data and coarser k-meshes, the spin–orbit part in its multicollinear form, which we trust less, differed from the projected form's by a median of 21%, and had the other sign for 6."}, "notes": ["These values belong to the calculated collinear order, which may well not be the real one, and another order would have others.", "The anisotropy is for 0 K, and includes the dipolar energy. We haven't tested the orbital moments against measurements.", "The remaining notes are on the crystal's structure and ground state.", "In our tests on five chlorides and bromides, the gap in r²SCAN with a U was up to 1.5 eV too narrow. We have tested no fluoride, whose gap may be several eV too narrow.", "r²SCAN+U can choose the wrong magnetic order, or give one to a crystal that really has none."], "caution": "Some of these results are doubtful; see the notes after them.", "values": {"anisotropy_constant_MJ_per_m3": 0.012, "anisotropy_energy_meV_per_magnetic_atom": 0.011, "easy_axis": "c", "direction_is_clear_of_the_known_error": false, "spin_magnetisation_T": 0.24, "orbital_moments_μB": {"spins along c": {"Cr": -0.026}, "spins along a": {"Cr": -0.026}}}, "structure": {"cell": {"a": 9.554, "c": 11.011}, "sites": [["Ag", "18e", 0.3476, 0, 0.25], ["Cr", "6b", 0, 0, 0], ["F", "36f", 0.0312, 0.1807, 0.4038]], "relaxed_in": "r²SCAN+U (U = 1 eV on Cr)", "starting_structure": "a calculated one from the Alexandria database"}, "ground_state": {"method": "r²SCAN+U", "program": "dft", "energy_above_hull_meV_per_atom": 26, "magnetic_order": "ferromagnetic", "kind_of_order_is_decided_in_this_method": false}, "notes_on_the_results": {"notes": ["Spin–orbit coupling is added to the collinear state by second variation. In r²SCAN the spin moments within atomic spheres are Cr 2.40 μB. This calculation leaves out the U, so its moments and gap differ from the ground state's. Without spin–orbit coupling, and on a rough k-mesh, the gap is about 1.7 eV.", "The easy axis comes out as c. Spins at right angles to it, along a, cost 0.0111 meV per magnetic atom more, so K = 0.0123 MJ/m³. K is less than semilocal functionals usually miss by in an insulator, so which direction is easier isn't settled.", "In meV per magnetic atom, the energy along a less that along c is made of +0.0111 from spin–orbit coupling in second variation and +0.0000 from the dipolar fields between the atoms (without a sample's shape). Half the change in each element's spin–orbit energy is Ag −0.0091, Cr +0.0195, F +0.0008. That splits what two elements cause together equally between them, and would add up to the first part if second order were exact.", "Orbital moments are means over a site's atoms, projected on orthogonalised (Löwdin) atomic orbitals, in second variation, and positive where parallel to the atom's spin.", "The anisotropy field 2|K|/M would be 0.128 T and the hardness 0.52, but no field, magnetic hardness or energy product is given as a value, since K's sign isn't settled.", "The dipolar part is summed over the spin density of the run without spin–orbit coupling. It leaves out each atom's field on itself, taking an atom to be all the points that lie nearest to it. With touching spheres as the atoms, it would be +0.0031 meV per magnetic atom, in place of +0.0000.", "In its projected form, r²SCAN sees the spin density only along the direction that is being tested, so a tilt of the spins away from that direction has no exchange field. Symmetry lets the spins cant when they lie along some of these directions. The projected form leaves out the energy of that canting, which can exceed the whole anisotropy, and reverse its sign. Second variation in the multicollinear form, which includes canting but can also give an ion a false anisotropy, above all one of spin ½, would make the whole energy along a less that along c +0.0106 meV per magnetic atom, in place of +0.0111.", "The finest k-mesh has 256 points, with a smearing of 0.05 eV. The directions are compared by their free energies at that smearing. The PAW data and the cutoff, of 627 eV, are the defaults of the DFT code.", "The remaining notes are on the crystal's structure and ground state.", "The magnetic order is undecided, since the lowest states are too close to rank with confidence.", "The gap depends on the order: in r²SCAN+U and on the same k-points, another state, with opposed spins and no net moment, has a gap that is 0.06 eV wider."]}, "run_times": {"this_property": ["r²SCAN single point (20 atoms, 32 k-points, spin-polarised): 52 s on 4 vCPUs (Intel Xeon).", "NumPy and SciPy, dipolar sum over the spin density: 38 s on 4 vCPUs (Intel Xeon).", "r²SCAN single point with force-theorem magnetic anisotropy, continued from the converged state, 3 runs (20 atoms, 32 k-points, spin-polarised): from 2.1 min to 6.5 min (256-point k-mesh for the non-self-consistent bands) on 4 vCPUs (Intel Xeon), summing to 14 min.", "Together these used 61 vCPU-minutes."]}}